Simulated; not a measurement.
{"formula": "C13H32Br2N2O2", "space_group": "P1", "property": "band gap under pressure", "method": {"name": "r²SCAN+rVV10, from cells of slightly less and more volume with the shape and atoms relaxed, at 0 K", "program": "dft", "known_error": "In our tests of r²SCAN on nine mostly stiff crystals without moments, the gap's dE/d ln V was on average 1.0 eV from the measured one and its dE/dP 7 meV per GPa, though a soft crystal's error per GPa can be many times that."}, "notes": ["Its molecules, chains or layers are only weakly bound to one another, so the modulus, and any slope per GPa, is rough.", "The remaining notes are on the crystal's structure and ground state.", "In a crystal of molecules, the gap in r²SCAN+rVV10 was typically 35 to 45% narrower than by G₀W₀ in our tests."], "structure": {"cell": {"a": 6.812, "b": 6.835, "c": 10.617, "alpha": 103.57, "beta": 93.48, "gamma": 111.69}, "sites": [["C", "1a", 0, 0, 0], ["C", "1a", 0.0091, 0.0575, 0.8698], ["C", "1a", 0.0711, 0.7499, 0.2491], ["C", "1a", 0.1502, 0.6167, 0.1408], ["C", "1a", 0.2042, 0.44, 0.3712], ["C", "1a", 0.2268, 0.8111, 0.3752], ["C", "1a", 0.3586, 0.6242, 0.2062], ["C", "1a", 0.5492, 0.8011, 0.578], ["C", "1a", 0.5579, 0.7519, 0.4321], ["C", "1a", 0.6646, 0.0975, 0.8518], ["C", "1a", 0.6876, 0.741, 0.8366], ["C", "1a", 0.7749, 0.9179, 0.6544], ["C", "1a", 0.7914, 0.7935, 0.9781], ["H", "1a", 0.0712, 0.2318, 0.8763], ["H", "1a", 0.0298, 0.4494, 0.1042], ["H", "1a", 0.0499, 0.3734, 0.307], ["H", "1a", 0.0728, 0.8992, 0.2283], ["H", "1a", 0.0966, 0.9803, 0.8078], ["H", "1a", 0.1435, 0.9739, 0.027], ["H", "1a", 0.1542, 0.7994, 0.4631], ["H", "1a", 0.1794, 0.6842, 0.057], ["H", "1a", 0.1789, 0.4658, 0.4731], ["H", "1a", 0.2503, 0.2899, 0.6762], ["H", "1a", 0.2884, 0.3313, 0.3476], ["H", "1a", 0.3516, 0.9746, 0.3932], ["H", "1a", 0.3942, 0.4794, 0.1717], ["H", "1a", 0.4279, 0.2441, 0.6065], ["H", "1a", 0.458, 0.9026, 0.6032], ["H", "1a", 0.469, 0.6489, 0.6036], ["H", "1a", 0.4923, 0.771, 0.202], ["H", "1a", 0.4959, 0.014, 0.8092], ["H", "1a", 0.5137, 0.683, 0.8215], ["H", "1a", 0.6301, 0.6333, 0.4017], ["H", "1a", 0.6462, 0.9011, 0.4045], ["H", "1a", 0.6819, 0.1292, 0.9583], ["H", "1a", 0.6666, 0.31, 0.4366], ["H", "1a", 0.6874, 0.828, 0.0464], ["H", "1a", 0.7372, 0.6265, 0.7705], ["H", "1a", 0.7368, 0.2496, 0.8245], ["H", "1a", 0.8005, 0.4024, 0.5798], ["H", "1a", 0.8211, 0.6536, 0.9926], ["H", "1a", 0.8563, 0.0795, 0.6395], ["H", "1a", 0.8708, 0.8217, 0.6275], ["H", "1a", 0.9079, 0.6502, 0.2577], ["H", "1a", 0.9946, 0.1317, 0.0791], ["O", "1a", 0.3052, 0.1769, 0.6475], ["O", "1a", 0.6568, 0.3508, 0.5301], ["N", "1a", 0.339, 0.6548, 0.35], ["N", "1a", 0.7793, 0.9543, 0.8], ["Br", "1a", 0.0979, 0.5517, 0.7388], ["Br", "1a", 0.6107, 0.205, 0.2136]], "relaxed_in": "r²SCAN+rVV10", "starting_structure": "a measured one from the Crystallography Open Database"}, "values": {"gap_slope_with_pressure_meV_per_GPa": 286, "gap_slope_with_log_volume_eV": -3.23, "least_direct_gap_slope_with_log_volume_eV": -3.15, "hydrostatic_bulk_modulus_GPa": 11.3}, "ground_state": {"method": "r²SCAN+rVV10", "program": "dft", "energy_above_hull_meV_per_atom": 102, "band_gap_eV": 5.32, "magnetic_order": "none"}, "notes_on_the_results": {"notes": ["With 2% less and more volume (steps of 0.02 in ln V), and the shape and atoms relaxed, the pressure changes by +0.24 and −0.21 GPa, which is a bulk modulus of 11.3 GPa. Each 1% of volume changes a by 0.23%, b by 0.43% and c by 0.28%, and the angles too.", "The r²SCAN+rVV10 gap changes by +65 meV when squeezed and by −64 meV when stretched, so dE/d ln V is −3.23 eV and dE/dP is 286.1 meV per GPa.", "The least direct gap changes by +63 meV when squeezed and by −63 meV when stretched, so its dE/d ln V is −3.15 eV and its dE/dP is 278.6 meV per GPa.", "The remaining notes are on the crystal's structure and ground state.", "Its volume ends 6% smaller than in the measured structure from which it began. The calculation leaves out thermal and zero-point expansion."]}, "run_times": {"this_property": ["r²SCAN+rVV10 relaxation in a fixed cell, 11 runs (51 atoms, 90 k-points): from 35 s (1 step) to 2.5 min (7 steps) on 16 vCPUs (Intel Xeon), summing to 17 min.", "r²SCAN+rVV10 single point with band energies, 3 runs (51 atoms, 24 k-points, bands at 45 k-points): 16 to 32 s each on 16 vCPUs (Intel Xeon), summing to 72 s.", "Together these used 4.9 vCPU-hours."]}}